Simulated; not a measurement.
{"formula": "C10H14N2O6", "space_group": "C2", "property": "effective masses", "method": {"name": "r²SCAN+rVV10 without spin–orbit coupling or phonons, as the bare bands' conductivity masses, averaged over each edge's carriers at 300 K", "program": "The DFT code and BoltzTraP2 26.3.1"}, "notes": ["A carrier's mass is the harmonic mean over directions.", "The distance to the next band is the least at one k-point, among the states within 0.1 eV of the edge.", "A density-of-states mass gives the effective density of states at 300 K, and can lie under the conductivity mass where a band isn't parabolic.", "Values are capped at 50 mₑ. A heavier mass is only rough, and the interpolation's noise can make it far too light.", "Coordinates of k are in the reciprocal axes of the conventional cell.", "The remaining notes are on the crystal's structure and ground state.", "In a crystal of molecules, the gap in r²SCAN+rVV10 was typically 35 to 45% narrower than by G₀W₀ in our tests."], "caution": "Some of these results are doubtful; see the notes after them.", "values": {"electron_mass_mₑ": 5.8, "electron_masses_by_direction_mₑ": {"along c": 2.0, "along b": "over 50", "normal to the bc plane": "over 50"}, "electron_density_of_states_mass_mₑ": 9.0, "effective_density_of_conduction_states_at_300_K_per_cm3": 6.8e+20, "conduction_bottom_at": "zone-boundary point k = (1, 0, 0)", "distance_to_the_next_conduction_band_eV": 0.35, "hole_mass_mₑ": 15, "hole_masses_by_direction_mₑ": {"along b": 5.4, "at 18° from c": "over 50", "at 18° from the normal to the bc plane": "over 50"}, "hole_density_of_states_mass_mₑ": 12, "effective_density_of_valence_states_at_300_K_per_cm3": 1e+21, "valence_top_at": "zone-boundary point k = (0.5, 0.5, 0)", "distance_to_the_next_valence_band_eV": 0.19}, "structure": {"cell": {"a": 19.642, "b": 6.779, "c": 8.702, "beta": 113.65}, "sites": [["C", "4c", 0.0051, 0, 0.2461], ["C", "4c", 0.0297, 0.6013, 0.1992], ["C", "4c", 0.0278, 0.6582, 0.7637], ["C", "4c", 0.0794, 0.7439, 0.1817], ["C", "4c", 0.1001, 0.9057, 0.6876], ["C", "4c", 0.109, 0.097, 0.1838], ["C", "4c", 0.1765, 0.7095, 0.5983], ["C", "4c", 0.1775, 0.899, 0.829], ["C", "4c", 0.1878, 0.4918, 0.6376], ["C", "4c", 0.226, 0.8515, 0.7327], ["H", "4c", 0.0389, 0.4469, 0.1856], ["H", "4c", 0.0664, 0.5538, 0.7489], ["H", "4c", 0.076, 0.2001, 0.086], ["H", "4c", 0.0868, 0.0542, 0.6347], ["H", "4c", 0.15, 0.0278, 0.1472], ["H", "4c", 0.1411, 0.4111, 0.5445], ["H", "4c", 0.1357, 0.1758, 0.3024], ["H", "4c", 0.1791, 0.7773, 0.9132], ["H", "4c", 0.1915, 0.3113, 0.8218], ["H", "4c", 0.1844, 0.7355, 0.4827], ["H", "4c", 0.2176, 0.5876, 0.2699], ["H", "4c", 0.2389, 0.4447, 0.6261], ["H", "4c", 0.2376, 0.0471, 0.0257], ["H", "4c", 0.2211, 0.2858, 0.1853], ["O", "4c", 0.0043, 0.1738, 0.7307], ["O", "4c", 0.1009, 0.767, 0.5681], ["O", "4c", 0.1343, 0.7068, 0.1501], ["O", "4c", 0.1914, 0.4542, 0.8023], ["O", "4c", 0.1954, 0.0778, 0.9187], ["O", "4c", 0.2375, 0.0218, 0.6523], ["N", "4c", 0.0403, 0.8511, 0.7402], ["N", "4c", 0.0621, 0.9401, 0.2013]], "relaxed_in": "r²SCAN+rVV10", "starting_structure": "a measured one from the Crystallography Open Database"}, "ground_state": {"method": "r²SCAN+rVV10", "program": "dft", "energy_above_hull_meV_per_atom": 217, "magnetic_order": "none"}, "notes_on_the_results": {"notes": ["Electrons, whose edge lies at the zone-boundary point k = (1, 0, 0): 1.99 mₑ along c, 90 along b and 3700 normal to the bc plane, with a harmonic mean of 5.83. Their density-of-states mass, with all bands and valleys, is 9.00 mₑ. At the edge's own wavevector, the next band lies 0.55 eV higher. Among the states within 0.1 eV of the edge, that vertical distance falls to about 0.35 eV.", "Holes, whose edge lies at the zone-boundary point k = (0.5, 0.5, 0): 5.38 mₑ along b, 69 at 18° from c and 280 at 18° from the normal to the bc plane, with a harmonic mean of 14.7. Their density-of-states mass, with all bands and valleys, is 11.9 mₑ. At the edge's own wavevector, the next band lies 0.26 eV lower. Among the states within 0.1 eV of the edge, that vertical distance falls to about 0.19 eV.", "HSE06 puts the valence top at zone-boundary point k = (0.5, 0.5, −0.5), so the holes' masses may differ from these.", "The remaining notes are on the crystal's structure and ground state.", "Its volume ends 6% smaller than in the measured structure from which it began. The calculation leaves out thermal and zero-point expansion."], "on_the_method": {"known_error": "We have no test on crystals of molecules or on bands as narrow as its electrons' and holes', whose masses depend strongly on the functional, and whose real carriers often hop as small polarons."}}, "run_times": {"this_property": ["r²SCAN+rVV10 single point with band energies, 4 runs (64 atoms, 16 k-points): from 27 s (bands at 32 k-points) to 3.9 min (bands at 320 k-points) on 16 vCPUs, summing to 7.7 min.", "BoltzTraP2, band interpolation and Boltzmann transport (64 atoms, 4 bands, 210 irreducible k-points): 2 s on 4 vCPUs (AMD EPYC).", "Together these used 2.1 vCPU-hours."]}}